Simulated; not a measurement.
{"series": "Ions by the loss of OH from ZrClₙ(OH), in the gas", "what_changes": "the number of Cl ligands, n", "about": "These values are gathered from the members' own records, and the series may have further members that aren't given here. A pair of members is compared in the methods that have both. The methods disagree on it if two put it in opposite orders, each by more than any stated margin, and it's otherwise too close to tell if one is within that margin. Signs are counted likewise. A percentage is null where the mean size is within the margin. Agreement between methods doesn't show that they're right.", "quantities": [{"quantity": "the threshold at 0 K of dissociative attachment, with the electron on what is lost, in eV", "methods_and_checks": ["A threshold is the least energy that an electron has to bring for the parts at rest, with no barrier or resonance calculated, and a negative one means that the step gives out energy. Single points in PySCF, in a triple-zeta basis with diffuse functions (quadruple zeta for CCSD(T)), on ωB97X-D3(BJ) structures, with a shared spin–orbit shift and, unless the value is vertical, zero-point energy. A member may never have been made. Each ion has the lowest form that any start reached. Other isomers weren't searched for, and may lie lower. Thresholds of attachment aren't checked against measurements."], "members": [{"member": "e⁻ + Zr(OH) → Zr + OH⁻", "note": "In the reference determinant of B2GP-PLYP-D3(BJ), Zr(OH) is a mixture of spins (⟨S²⟩ is 0.98, against 0.75 for a pure doublet), which makes B2GP-PLYP-D3(BJ) less sure. One determinant may give only part of the spin–orbit lowering of the free Zr, so thresholds that produce it may be too high.", "ωB97M-V": 3.48, "PBE0-D3(BJ)": 3.57, "r²SCAN-D4": 3.57, "B2GP-PLYP-D3(BJ)": 3.43, "CCSD(T)": 3.52}, {"member": "e⁻ + ZrCl(OH) → ZrCl + OH⁻", "note": "The singlet of ZrCl(OH) lies too close to its triplet to be sure of its spin. The doublet of ZrCl lies too close to its quartet to be sure of its spin.", "ωB97M-V": 3.96, "PBE0-D3(BJ)": 3.93, "r²SCAN-D4": 3.9, "B2GP-PLYP-D3(BJ)": 4.05, "CCSD(T)": 4.07}, {"member": "e⁻ + ZrCl2(OH) → ZrCl2 + OH⁻", "ωB97M-V": 4.0, "PBE0-D3(BJ)": 3.97, "r²SCAN-D4": 3.98, "B2GP-PLYP-D3(BJ)": 3.98, "CCSD(T)": 4.0}], "agreement": {"margin": 0.05, "all methods": {"on_each_member's_sign": {"agree": 3, "disagree": 0}, "on_each_pair's_order": {"agree": 2, "disagree": 1}}, "PBE0-D3(BJ) against ωB97M-V": {"on_each_member's_sign": {"agree": 3, "disagree": 0}, "on_each_pair's_order": {"agree": 2, "disagree": 0, "too_close_to_tell": 1}, "mean_difference": 0.01, "mean_absolute_difference_as_percent_of_the_mean_size": 1.3, "mean_absolute_difference_in_changes_between_members_as_percent_of_their_mean_size": 23.1}, "r²SCAN-D4 against ωB97M-V": {"on_each_member's_sign": {"agree": 3, "disagree": 0}, "on_each_pair's_order": {"agree": 2, "disagree": 0, "too_close_to_tell": 1}, "mean_difference": 0.00333, "mean_absolute_difference_as_percent_of_the_mean_size": 1.5, "mean_absolute_difference_in_changes_between_members_as_percent_of_their_mean_size": 28.8}, "B2GP-PLYP-D3(BJ) against ωB97M-V": {"on_each_member's_sign": {"agree": 3, "disagree": 0}, "on_each_pair's_order": {"agree": 2, "disagree": 0, "too_close_to_tell": 1}, "mean_difference": 0.00667, "mean_absolute_difference_as_percent_of_the_mean_size": 1.4, "mean_absolute_difference_in_changes_between_members_as_percent_of_their_mean_size": 26.9}, "CCSD(T) against ωB97M-V": {"on_each_member's_sign": {"agree": 3, "disagree": 0}, "on_each_pair's_order": {"agree": 2, "disagree": 0, "too_close_to_tell": 1}, "mean_difference": 0.05, "mean_absolute_difference_as_percent_of_the_mean_size": 1.3, "mean_absolute_difference_in_changes_between_members_as_percent_of_their_mean_size": 21.2}}}, {"quantity": "the threshold at 0 K of dissociative ionisation, in eV", "methods_and_checks": ["A threshold is the least energy that an electron has to bring for the parts at rest, with no barrier or resonance calculated, and a negative one means that the step gives out energy. Single points in PySCF, in a triple-zeta basis with diffuse functions (quadruple zeta for CCSD(T)), on ωB97X-D3(BJ) structures, with a shared spin–orbit shift and, unless the value is vertical, zero-point energy. A member may never have been made. Each ion has the lowest form that any start reached. Other isomers weren't searched for, and may lie lower. The check that follows covers only the members that are marked as within it. On 16 measured thresholds of dissociative ionisation (of halomethanes, three hydrides and three carbonyls), ωB97M-V is off by a mean of 0.25 eV (2.1%), which passes the limit of 3% that was set beforehand, as do its trends."], "members": [{"member": "e⁻ + Zr(OH) → Zr⁺ + OH + 2 e⁻", "note": "In the reference determinant of B2GP-PLYP-D3(BJ), Zr(OH) is a mixture of spins (⟨S²⟩ is 0.98, against 0.75 for a pure doublet), which makes B2GP-PLYP-D3(BJ) less sure. One determinant may give only part of the spin–orbit lowering of the free Zr⁺, so thresholds that produce it may be too high.", "ωB97M-V": 11.74, "PBE0-D3(BJ)": 11.47, "r²SCAN-D4": 11.54, "B2GP-PLYP-D3(BJ)": 11.68, "CCSD(T)": 11.92}, {"member": "e⁻ + ZrCl(OH) → ZrCl⁺ + OH + 2 e⁻", "note": "The singlet of ZrCl(OH) lies too close to its triplet to be sure of its spin.", "ωB97M-V": 12.19, "PBE0-D3(BJ)": 12.13, "r²SCAN-D4": 12.18, "B2GP-PLYP-D3(BJ)": 12.24, "CCSD(T)": 12.32}, {"member": "e⁻ + ZrCl2(OH) → ZrCl2⁺ + OH + 2 e⁻", "ωB97M-V": 12.9, "PBE0-D3(BJ)": 12.77, "r²SCAN-D4": 12.79, "B2GP-PLYP-D3(BJ)": 12.95, "CCSD(T)": 13.03}], "agreement": {"margin": 0.05, "all methods": {"on_each_member's_sign": {"agree": 3, "disagree": 0}, "on_each_pair's_order": {"agree": 3, "disagree": 0}}, "PBE0-D3(BJ) against ωB97M-V": {"on_each_member's_sign": {"agree": 3, "disagree": 0}, "on_each_pair's_order": {"agree": 3, "disagree": 0}, "mean_difference": -0.153, "mean_absolute_difference_as_percent_of_the_mean_size": 1.2, "mean_absolute_difference_in_changes_between_members_as_percent_of_their_mean_size": 18.1}, "r²SCAN-D4 against ωB97M-V": {"on_each_member's_sign": {"agree": 3, "disagree": 0}, "on_each_pair's_order": {"agree": 3, "disagree": 0}, "mean_difference": -0.107, "mean_absolute_difference_as_percent_of_the_mean_size": 0.9, "mean_absolute_difference_in_changes_between_members_as_percent_of_their_mean_size": 16.4}, "B2GP-PLYP-D3(BJ) against ωB97M-V": {"on_each_member's_sign": {"agree": 3, "disagree": 0}, "on_each_pair's_order": {"agree": 3, "disagree": 0}, "mean_difference": 0.0133, "mean_absolute_difference_as_percent_of_the_mean_size": 0.4, "mean_absolute_difference_in_changes_between_members_as_percent_of_their_mean_size": 9.5}, "CCSD(T) against ωB97M-V": {"on_each_member's_sign": {"agree": 3, "disagree": 0}, "on_each_pair's_order": {"agree": 3, "disagree": 0}, "mean_difference": 0.147, "mean_absolute_difference_as_percent_of_the_mean_size": 1.2, "mean_absolute_difference_in_changes_between_members_as_percent_of_their_mean_size": 4.3}}}, {"quantity": "the threshold at 0 K of dissociative attachment, with the electron on what remains, in eV", "methods_and_checks": ["A threshold is the least energy that an electron has to bring for the parts at rest, with no barrier or resonance calculated, and a negative one means that the step gives out energy. Single points in PySCF, in a triple-zeta basis with diffuse functions (quadruple zeta for CCSD(T)), on ωB97X-D3(BJ) structures, with a shared spin–orbit shift and, unless the value is vertical, zero-point energy. A member may never have been made. Each ion has the lowest form that any start reached. Other isomers weren't searched for, and may lie lower. Thresholds of attachment aren't checked against measurements."], "members": [{"member": "e⁻ + Zr(OH) → Zr⁻ + OH", "note": "In the reference determinant of B2GP-PLYP-D3(BJ), Zr(OH) is a mixture of spins (⟨S²⟩ is 0.98, against 0.75 for a pure doublet), which makes B2GP-PLYP-D3(BJ) less sure. One determinant may give only part of the spin–orbit lowering of the free Zr⁻, so thresholds that produce it may be too high.", "ωB97M-V": 4.89, "PBE0-D3(BJ)": 4.54, "r²SCAN-D4": 4.51, "B2GP-PLYP-D3(BJ)": 4.97, "CCSD(T)": 4.98}, {"member": "e⁻ + ZrCl(OH) → ZrCl⁻ + OH", "note": "The singlet of ZrCl(OH) lies too close to its triplet to be sure of its spin. In the reference determinant of B2GP-PLYP-D3(BJ), ZrCl⁻ is a mixture of spins (⟨S²⟩ is 2.22, against 2.00 for a pure triplet), which makes B2GP-PLYP-D3(BJ) less sure.", "ωB97M-V": 4.54, "PBE0-D3(BJ)": 4.56, "r²SCAN-D4": 4.61, "B2GP-PLYP-D3(BJ)": 4.71, "CCSD(T)": 4.55}, {"member": "e⁻ + ZrCl2(OH) → ZrCl2⁻ + OH", "ωB97M-V": 4.15, "PBE0-D3(BJ)": 4.28, "r²SCAN-D4": 4.26, "B2GP-PLYP-D3(BJ)": 4.25, "CCSD(T)": 4.19}], "agreement": {"margin": 0.05, "all methods": {"on_each_member's_sign": {"agree": 3, "disagree": 0}, "on_each_pair's_order": {"agree": 2, "disagree": 1}}, "PBE0-D3(BJ) against ωB97M-V": {"on_each_member's_sign": {"agree": 3, "disagree": 0}, "on_each_pair's_order": {"agree": 2, "disagree": 0, "too_close_to_tell": 1}, "mean_difference": -0.0667, "mean_absolute_difference_as_percent_of_the_mean_size": 3.7, "mean_absolute_difference_in_changes_between_members_as_percent_of_their_mean_size": 64.9}, "r²SCAN-D4 against ωB97M-V": {"on_each_member's_sign": {"agree": 3, "disagree": 0}, "on_each_pair's_order": {"agree": 2, "disagree": 1}, "mean_difference": -0.0667, "mean_absolute_difference_as_percent_of_the_mean_size": 4.1, "mean_absolute_difference_in_changes_between_members_as_percent_of_their_mean_size": 66.2}, "B2GP-PLYP-D3(BJ) against ωB97M-V": {"on_each_member's_sign": {"agree": 3, "disagree": 0}, "on_each_pair's_order": {"agree": 3, "disagree": 0}, "mean_difference": 0.117, "mean_absolute_difference_as_percent_of_the_mean_size": 2.6, "mean_absolute_difference_in_changes_between_members_as_percent_of_their_mean_size": 12.2}, "CCSD(T) against ωB97M-V": {"on_each_member's_sign": {"agree": 3, "disagree": 0}, "on_each_pair's_order": {"agree": 3, "disagree": 0}, "mean_difference": 0.0467, "mean_absolute_difference_as_percent_of_the_mean_size": 1.0, "mean_absolute_difference_in_changes_between_members_as_percent_of_their_mean_size": 10.8}}}]}